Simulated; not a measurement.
{"formula": "CrFe5Al2", "space_group": "I4/mmm", "property": "magnetic moments under pressure", "method": {"name": "r²SCAN, from cells of slightly less and more volume with the shape and atoms relaxed, at 0 K", "program": "dft", "known_error": "In our tests of r²SCAN on three strongly magnetic metals, the net moment's fall with pressure was within 12% of the measured one in two of them, but three times too small in YFe₂, and in 29 crystals whose d ln m/d ln V was 1 or more, another meta-GGA found no magnetic order in half, and typically differed by a factor of two in the rest."}, "notes": ["The remaining notes are on the crystal's structure and ground state.", "r²SCAN puts the magnetic metals Cr, Fe and Co too low in energy beside many of their compounds, so one that has been made can seem unstable, most of all where that element is among its competing phases.", "r²SCAN can give a metal moments that are too large, or that the real one lacks, and can choose the wrong order."], "caution": "Some of these results are doubtful; see the notes after them.", "structure": {"cell": {"a": 4.302, "c": 10.823}, "sites": [["Cr", "2a", 0, 0, 0], ["Fe", "2b", 0, 0, 0.5], ["Fe", "8g", 0, 0.5, 0.1234], ["Al", "4e", 0, 0, 0.2536]], "relaxed_in": "r²SCAN", "starting_structure": "a calculated one from the Alexandria database"}, "values": {"log_moment_slope_with_log_volume": 1.05, "hydrostatic_bulk_modulus_GPa": 126}, "ground_state": {"method": "r²SCAN", "program": "dft", "energy_above_hull_meV_per_atom": 179, "magnetic_order": "ferrimagnetic"}, "notes_on_the_results": {"notes": ["With 2% less and more volume (steps of 0.02 in ln V), and the shape and atoms relaxed, in the same magnetic order, the pressure changes by +2.60 and −2.43 GPa, which is a bulk modulus of 126 GPa. Each 1% of volume changes a by 0.36% and c by 0.28%.", "The integral of the spin density's size, which is 2.11 μB per atom, changes by −2.19% when squeezed and by +2.01% when stretched, so d ln m/d ln V is 1.05. The net moment changes by −0.033 and +0.071 μB per formula unit.", "In this method a strain lowers the structure's energy, so it is mechanically unstable, and these results are for it with its symmetry kept."]}, "run_times": {"this_property": ["r²SCAN relaxation in a fixed cell, 7 runs (8 atoms, 864 k-points, spin-polarised): from 11 s (1 step) to 35 s (3 steps) on 16 vCPUs (Intel Xeon), summing to 2.4 min."]}}